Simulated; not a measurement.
{"formula": "Na5Sm4Si4O16F", "space_group": "I-4", "property": "Raman spectrum", "method": {"name": "harmonic modes at Γ, from force constants, Born charges and Raman tensors by perturbation theory in r²SCAN, with Placzek's formula for a powder's areas at 532 nm and 300 K, off resonance", "program": "Our DFT code, with our own scripts for the modes, their symmetries and their areas", "known_error": "In our tests on 40 insulators, half of 110 measured Raman lines were met within 1.4%, and nine in ten within 7%; the line of largest area was the one that is measured strongest in 8 of 10 crystals (whose spectra we took from memory), and no efficiency was set against a measured one."}, "notes": ["Strongest means of largest area. Widths aren't calculated, and a narrow line may stand taller.", "Only a few kinds of bond are examined in naming a mode's motion, so it may also stretch others.", "Our tests of these vibrations against measurement had no crystal with a partly filled 4f shell in the core.", "Stability away from Γ wasn't calculated.", "The remaining notes are on the crystal's structure and ground state.", "Sm is calculated as trivalent, with its 4f electrons held in the core, so their moment and levels are left out. Its PAW file is pslibrary's, regenerated with an added f projector that was set by agreement with VASP.", "Sm's empty 4f level may really lie below the conduction band, and narrow the gap.", "The gap in r²SCAN is usually too narrow, unless a real 4f level lies inside it."], "values": {"lines_allowed_by_symmetry": 65, "strongest_line_cm-1": 843, "strongest_line_percent_of_area": 21, "strongest_line_efficiency_1e-9_per_cm_per_sr": 28, "total_efficiency_1e-9_per_cm_per_sr": 130, "lines": [{"frequency_cm-1": 72, "symmetry": "B", "area_percent_of_strongest": 2, "kinetic_energy_and_motion": "Na 62%, Sm 16%"}, {"frequency_cm-1": 81, "symmetry": "E", "area_percent_of_strongest": 18, "kinetic_energy_and_motion": "Sm 59%, O 32%"}, {"frequency_cm-1": 97, "symmetry": "A", "area_percent_of_strongest": 1, "kinetic_energy_and_motion": "O 52%, Sm 43%"}, {"frequency_cm-1": 100, "symmetry": "B", "area_percent_of_strongest": "<1", "kinetic_energy_and_motion": "Na 85%"}, {"frequency_cm-1": 107, "symmetry": "A", "area_percent_of_strongest": 1, "kinetic_energy_and_motion": "Sm 78%"}, {"frequency_cm-1": 108, "symmetry": "B", "area_percent_of_strongest": "<1", "kinetic_energy_and_motion": "Sm 49%, Na 30%"}, {"frequency_cm-1": 115, "symmetry": "E", "area_percent_of_strongest": "<1", "kinetic_energy_and_motion": "Na 88%"}, {"frequency_cm-1": 117, "symmetry": "A", "area_percent_of_strongest": 3, "kinetic_energy_and_motion": "O 46%, Sm 45%"}, {"frequency_cm-1": 124, "symmetry": "B", "area_percent_of_strongest": 3, "kinetic_energy_and_motion": "O 63%, F 25%; turns SiO₄ groups"}, {"frequency_cm-1": 125, "symmetry": "E", "area_percent_of_strongest": "<1", "kinetic_energy_and_motion": "Na 46%, Sm 35%"}, {"frequency_cm-1": 146, "symmetry": "E", "area_percent_of_strongest": 2, "kinetic_energy_and_motion": "Na 50%, Sm 25%, O 20%"}, {"frequency_cm-1": 146, "symmetry": "A", "area_percent_of_strongest": 8, "kinetic_energy_and_motion": "Na 83%"}, {"frequency_cm-1": 151, "symmetry": "B", "area_percent_of_strongest": 6, "kinetic_energy_and_motion": "Na 55%, Sm 36%"}, {"frequency_cm-1": 156, "symmetry": "A", "area_percent_of_strongest": "<1", "kinetic_energy_and_motion": "Na 48%, Sm 37%"}, {"frequency_cm-1": 160, "symmetry": "E", "area_percent_of_strongest": 3, "kinetic_energy_and_motion": "Na 51%, O 36%"}, {"frequency_cm-1": 167, "symmetry": "E", "area_percent_of_strongest": "<1", "kinetic_energy_and_motion": "Na 48%, O 28%, Sm 16%"}, {"frequency_cm-1": 168, "symmetry": "A", "area_percent_of_strongest": "<1", "kinetic_energy_and_motion": "Na 40%, O 28%, Sm 27%"}, {"frequency_cm-1": 169, "symmetry": "B", "area_percent_of_strongest": 1, "kinetic_energy_and_motion": "Na 43%, O 35%, Sm 17%"}, {"frequency_cm-1": 179, "symmetry": "A", "area_percent_of_strongest": 5, "kinetic_energy_and_motion": "O 58%, Sm 26%"}, {"frequency_cm-1": 187, "symmetry": "E", "area_percent_of_strongest": "<1", "kinetic_energy_and_motion": "Na 63%"}, {"frequency_cm-1": 191, "symmetry": "B", "area_percent_of_strongest": "<1", "kinetic_energy_and_motion": "O 68%, Sm 21%; stretches Sm–O"}, {"frequency_cm-1": 205, "symmetry": "B", "area_percent_of_strongest": 3, "kinetic_energy_and_motion": "Na 66%, O 20%"}, {"frequency_cm-1": 206, "symmetry": "E", "area_percent_of_strongest": 2, "kinetic_energy_and_motion": "O 39%, Sm 31%, Na 18%"}, {"frequency_cm-1": 208, "symmetry": "A", "area_percent_of_strongest": 3, "kinetic_energy_and_motion": "Na 72%, O 21%"}, {"frequency_cm-1": 218, "symmetry": "E", "area_percent_of_strongest": 1, "kinetic_energy_and_motion": "O 59%, Si 18%; stretches Sm–O"}, {"frequency_cm-1": 222, "symmetry": "A", "area_percent_of_strongest": 14, "kinetic_energy_and_motion": "O 53%, Si 22%; shifts SiO₄ groups"}, {"frequency_cm-1": 225, "symmetry": "B", "area_percent_of_strongest": 2, "kinetic_energy_and_motion": "Sm 39%, O 37%, Na 19%"}, {"frequency_cm-1": 228, "symmetry": "E", "area_percent_of_strongest": 4, "kinetic_energy_and_motion": "O 58%, Sm 21%; shifts SiO₄ groups"}, {"frequency_cm-1": 229, "symmetry": "B", "area_percent_of_strongest": 4, "kinetic_energy_and_motion": "O 48%, Sm 22%, Si 19%"}, {"frequency_cm-1": 239, "symmetry": "A", "area_percent_of_strongest": 5, "kinetic_energy_and_motion": "O 78%"}, {"frequency_cm-1": 254, "symmetry": "B", "area_percent_of_strongest": 1, "kinetic_energy_and_motion": "F 52%, O 33%"}, {"frequency_cm-1": 256, "symmetry": "A", "area_percent_of_strongest": 4, "kinetic_energy_and_motion": "O 66%, Si 17%"}, {"frequency_cm-1": 271, "symmetry": "B", "area_percent_of_strongest": 5, "kinetic_energy_and_motion": "O 82%; turns SiO₄ groups"}, {"frequency_cm-1": 280, "symmetry": "E", "area_percent_of_strongest": 15, "kinetic_energy_and_motion": "O 76%; stretches Sm–O"}, {"frequency_cm-1": 300, "symmetry": "E", "area_percent_of_strongest": 30, "kinetic_energy_and_motion": "O 77%; turns SiO₄ groups"}, {"frequency_cm-1": 304, "symmetry": "E", "area_percent_of_strongest": 11, "kinetic_energy_and_motion": "F 55%, O 35%"}, {"frequency_cm-1": 312, "symmetry": "A", "area_percent_of_strongest": 23, "kinetic_energy_and_motion": "O 78%; turns SiO₄ groups"}, {"frequency_cm-1": 318, "symmetry": "B", "area_percent_of_strongest": 2, "kinetic_energy_and_motion": "O 69%, Si 28%; shifts SiO₄ groups"}, {"frequency_cm-1": 379, "symmetry": "B", "area_percent_of_strongest": 1, "kinetic_energy_and_motion": "O 95%; bends SiO₄ groups"}, {"frequency_cm-1": 385, "symmetry": "A", "area_percent_of_strongest": 5, "kinetic_energy_and_motion": "O 97%; bends SiO₄ groups"}, {"frequency_cm-1": 390, "symmetry": "E", "area_percent_of_strongest": 37, "kinetic_energy_and_motion": "O 95%; bends SiO₄ groups"}, {"frequency_cm-1": 407, "symmetry": "B", "area_percent_of_strongest": 18, "kinetic_energy_and_motion": "O 92%; bends SiO₄ groups"}, {"frequency_cm-1": 409, "symmetry": "A", "area_percent_of_strongest": 8, "kinetic_energy_and_motion": "O 97%; bends SiO₄ groups"}, {"frequency_cm-1": 434, "symmetry": "E", "area_percent_of_strongest": "<1", "kinetic_energy_and_motion": "O 86%; bends SiO₄ groups"}, {"frequency_cm-1": 494, "symmetry": "B", "area_percent_of_strongest": 5, "kinetic_energy_and_motion": "O 69%, Si 30%; bends SiO₄ groups"}, {"frequency_cm-1": 500, "symmetry": "A", "area_percent_of_strongest": "<1", "kinetic_energy_and_motion": "O 73%, Si 26%; bends SiO₄ groups"}, {"frequency_cm-1": 503, "symmetry": "E", "area_percent_of_strongest": 2, "kinetic_energy_and_motion": "O 71%, Si 28%; bends SiO₄ groups"}, {"frequency_cm-1": 515, "symmetry": "A", "area_percent_of_strongest": 3, "kinetic_energy_and_motion": "O 75%, Si 24%; bends SiO₄ groups"}, {"frequency_cm-1": 519, "symmetry": "B", "area_percent_of_strongest": 3, "kinetic_energy_and_motion": "O 69%, Si 30%; bends SiO₄ groups"}, {"frequency_cm-1": 532, "symmetry": "E", "area_percent_of_strongest": 6, "kinetic_energy_and_motion": "O 74%, Si 25%; bends SiO₄ groups"}, {"frequency_cm-1": 539, "symmetry": "A", "area_percent_of_strongest": 22, "kinetic_energy_and_motion": "O 76%, Si 23%; bends SiO₄ groups"}, {"frequency_cm-1": 561, "symmetry": "E", "area_percent_of_strongest": 1, "kinetic_energy_and_motion": "O 87%; bends SiO₄ groups"}, {"frequency_cm-1": 561, "symmetry": "B", "area_percent_of_strongest": "<1", "kinetic_energy_and_motion": "O 89%; bends SiO₄ groups"}, {"frequency_cm-1": 843, "symmetry": "A", "area_percent_of_strongest": 100, "kinetic_energy_and_motion": "O 86%; stretches Si–O"}, {"frequency_cm-1": 847, "symmetry": "B", "area_percent_of_strongest": 2, "kinetic_energy_and_motion": "O 90%; stretches Si–O"}, {"frequency_cm-1": 854, "symmetry": "E", "area_percent_of_strongest": "<1", "kinetic_energy_and_motion": "O 90%; stretches Si–O"}, {"frequency_cm-1": 893, "symmetry": "E", "area_percent_of_strongest": 4, "kinetic_energy_and_motion": "O 64%, Si 36%; stretches Si–O antisymmetrically"}, {"frequency_cm-1": 899, "symmetry": "B", "area_percent_of_strongest": 2, "kinetic_energy_and_motion": "O 58%, Si 42%; stretches Si–O antisymmetrically"}, {"frequency_cm-1": 899, "symmetry": "A", "area_percent_of_strongest": 11, "kinetic_energy_and_motion": "O 66%, Si 34%; stretches Si–O antisymmetrically"}, {"frequency_cm-1": 923, "symmetry": "A", "area_percent_of_strongest": "<1", "kinetic_energy_and_motion": "O 58%, Si 42%; stretches Si–O antisymmetrically"}, {"frequency_cm-1": 927, "symmetry": "E", "area_percent_of_strongest": 28, "kinetic_energy_and_motion": "O 57%, Si 43%; stretches Si–O antisymmetrically"}, {"frequency_cm-1": 929, "symmetry": "B", "area_percent_of_strongest": 1, "kinetic_energy_and_motion": "O 58%, Si 42%; stretches Si–O antisymmetrically"}, {"frequency_cm-1": 956, "symmetry": "E", "area_percent_of_strongest": "<1", "kinetic_energy_and_motion": "O 60%, Si 40%; stretches Si–O antisymmetrically"}, {"frequency_cm-1": 966, "symmetry": "B", "area_percent_of_strongest": 15, "kinetic_energy_and_motion": "O 62%, Si 37%; stretches Si–O antisymmetrically"}, {"frequency_cm-1": 967, "symmetry": "A", "area_percent_of_strongest": 6, "kinetic_energy_and_motion": "O 58%, Si 41%; stretches Si–O antisymmetrically"}], "optical_modes_by_where_symmetry_allows_them": {"Raman": "21A", "Raman and infrared": "22B + 22E"}, "mean_electronic_permittivity": 2.99}, "structure": {"cell": {"a": 11.768, "c": 5.455}, "sites": [["Na", "2a", 0, 0, 0], ["Na", "8g", 0.0889, 0.3944, 0.4866], ["Sm", "8g", 0.1164, 0.8167, 0.4773], ["Si", "8g", 0.1026, 0.2474, 0.9898], ["O", "8g", 0.035, 0.2116, 0.7413], ["O", "8g", 0.0477, 0.1849, 0.2273], ["O", "8g", 0.1075, 0.3851, 0.0239], ["O", "8g", 0.2026, 0.7671, 0.0591], ["F", "2b", 0, 0, 0.5]], "relaxed_in": "r²SCAN", "starting_structure": "a calculated one from the Materials Project"}, "ground_state": {"method": "r²SCAN", "program": "our DFT code", "energy_above_hull_meV_per_atom": 0, "magnetic_order_without_4f_moments": "none"}, "notes_on_the_results": {"notes": ["In the vibration at 843 cm⁻¹, with the largest move of an atom taken as 0.1 Å, the first-order changes of length include +0.01 to +0.13 Å for Si–O (1.62 to 1.64 Å long), −0.04 to 0.00 Å for Sm–O (2.32 to 2.56 Å long, and changing most at 2.36) and −0.10 to 0.00 Å for Na–O (2.40 to 2.64 Å long, and changing most at 2.40).", "For the three strongest lines, the sites with at least 15% of the kinetic energy are: O4 (52%) in the A line at 843 cm⁻¹; O2 (34%), O1 (28%) and O3 (22%) in the E line at 390 cm⁻¹; O4 (40%) and O1 (29%) in the E line at 300 cm⁻¹. An element's sites are numbered in the structure's order.", "Polar modes are given at their transverse frequencies, with only the Raman area that is scattered within about 15 cm⁻¹ of those. Their longitudinal and oblique waves scatter at other frequencies, up to 1034 cm⁻¹, and are left out of the lines, the total and the shares."]}, "run_times": {"this_property": ["Our DFT code, r²SCAN DFPT Γ-point phonons, permittivity and Born charges with their ground state (30 atoms, 24 k-points): 16 min on 16 vCPUs (Intel Xeon).", "Our DFT code, r²SCAN DFPT Raman tensors and χ⁽²⁾ with their ground state (30 atoms, 3×3×3 k-mesh, 4×4×4 k-mesh for the field's response in a reduced basis): 22 min on 16 vCPUs (Intel Xeon).", "Together these used 10 vCPU-hours."]}}